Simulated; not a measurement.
{"formula": "Sc2MnFeGe2C", "space_group": "Cm", "property": "magnetic ground state among collinear orders", "method": {"name": "r²SCAN", "program": "dft", "known_error": "On metals of V to Ni other than oxides and halides in our tests, it told rightly whether a magnet has a net moment or is an antiferromagnet in 82 of 96, made strong magnets' net moments 14% too large on average, and gave moments to 13 of 22 that have no magnetic order. Its competing phases and elements may have used any of our builds. Put on one zero, their energies agreed within 0.13 meV per atom in nine of ten, but about one magnetic run in fifty ended in another state."}, "notes": ["The moments are spins alone, and a site's is that within a sphere whose radius is about 0.4 of its atom's shortest bond.", "A label such as Ge1 counts that element's sites, in the structure's order.", "r²SCAN puts the magnetic metals Cr, Fe and Co too low in energy beside many of their compounds, so one that has been made can seem unstable, most of all where that element is among its competing phases.", "Plain r²SCAN's moments in the antiferromagnetic metals that we tested were about right where the measured ones are large, but 1 to 2 μB too high where those are about 2 μB or less. Plain r²SCAN also gives moments, small or large, to many metals that have no magnetic order."], "caution": "Some of these results are doubtful; see the notes after them.", "values": {"magnetic_order": "antiferromagnetic", "kind_of_order_is_decided_in_this_method": true, "net_moment_μB_per_formula_unit": 0.0, "site_moments_μB": {"Mn": [2.23, -2.23], "Fe": [1.99, -1.99], "Ge1": [0.06, -0.06], "Ge2": [0.07, -0.07], "C": [0.05, -0.05]}, "list_of_orders": [{"order": "the ground state's order (spins opposed in none of the Fe–Mn pairs at 2.66 Å, all at 3.64 Å, none at 5.40 Å and all at 5.55 Å)", "energy_meV_per_magnetic_atom": -37}, {"order": "spins opposed in none of the Fe–Mn pairs at 2.66 Å, all at 3.64 Å, all at 5.40 Å and none at 5.55 Å", "energy_meV_per_magnetic_atom": -33}, {"order": "spins opposed in half of the Fe–Mn pairs at 2.66 Å, all at 3.64 Å, half at 5.40 Å and none at 5.55 Å", "energy_meV_per_magnetic_atom": -3.4}, {"order": "Fe opposed to Mn (spins opposed in all of the Fe–Mn pairs at 2.66 Å, all at 3.64 Å, all at 5.40 Å and all at 5.55 Å)", "energy_meV_per_magnetic_atom": 0}]}, "structure": {"cell": {"a": 10.537, "b": 3.595, "c": 6.738, "beta": 125.16}, "sites": [["Sc", "2a", 0, 0, 0], ["Sc", "2a", 0.1215, 0, 0.5491], ["Mn", "2a", 0.3608, 0, 0.1975], ["Fe", "2a", 0.7589, 0, 0.3527], ["Ge", "2a", 0.4142, 0, 0.6114], ["Ge", "2a", 0.7043, 0, 0.9345], ["C", "2a", 0.5604, 0, 0.2748]], "relaxed_in": "r²SCAN", "starting_structure": "a calculated one from the Open Quantum Materials Database"}, "ground_state": {"method": "r²SCAN", "program": "dft", "energy_above_hull_meV_per_atom": 25}, "notes_on_the_results": {"notes": ["By their coarse meshes of k-points, the list's energies can be several meV off.", "Spins are parallel out to 3.59 Å, and opposed in all of the Fe–Mn pairs at 3.69 Å and in all at 5.15 Å. The spins form alternating (101) layers, 1.9 Å apart.", "This is the lowest state found from 18 collinear starts. The list's distances and energies, per Mn or Fe atom, are from rougher runs with fewer k-points, on the structure relaxed from parallel spins. With the two compared states relaxed and with the full k-points, this state lies 57 meV per Mn or Fe atom below the state that parallel spins led to. Some spins of a parallel start turned over by themselves, so there is no relaxed parallel state to compare with. The list leaves out further states, from +1.3 up."]}}